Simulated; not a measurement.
{"formula": "NbRuB", "space_group": "Pmma", "property": "pair of antisites", "of": {"defect": "Nb and Ru on each other's sites", "charge": 0}, "method": {"name": "r²SCAN supercell, relaxed in a fixed cell", "program": "dft", "known_error": "It wasn't checked against measurement; in our tests larger cells changed it by up to 0.52 eV, and may change it by more where the two atoms aren't neighbours or leave their sites."}, "notes": ["Two nearby atoms of unlike elements, from among B, Nb and Ru, were exchanged in a supercell of 108 atoms that repeats every 11.4 Å, and all atoms were relaxed in the fixed cell.", "An element's sites are numbered in the order in which the structure lists them."], "caution": "The crystal's structure or ground state is in some doubt; see the notes after the results.", "values": {"energy_to_exchange_two_nearby_atoms_eV": 1.49}, "structure": {"cell": {"a": 10.908, "b": 3.149, "c": 6.369}, "sites": [["Nb", "2e", 0.25, 0, 0.1434], ["Nb", "4i", 0.0439, 0, 0.7771], ["Ru", "2f", 0.25, 0.5, 0.7966], ["Ru", "4j", 0.1254, 0.5, 0.4273], ["B", "2e", 0.25, 0, 0.5491], ["B", "4j", 0.0826, 0.5, 0.0493]], "relaxed_in": "r²SCAN", "starting_structure": "a calculated one from the Materials Project"}, "ground_state": {"method": "r²SCAN", "program": "dft", "energy_above_hull_meV_per_atom": 9, "magnetic_order": "none"}, "notes_on_the_results": {"notes": ["The cheapest pair that stays exchanged is Nb2–Ru1 (2.75 Å), whose exchange takes 1.49 eV.", "The mean distance to the atoms that were nearest to each site goes from 2.37 to 2.20 Å with Ru on Nb2's site (4 B) and from 2.33 to 2.37 Å with Nb on Ru1's site (4 B, which end at 2.28 to 2.47 Å).", "A learned potential (PET-OMat) gave DFT its first guesses, and found no other low minimum by pushing the atoms around this pair, leaving aside any in which it goes back. Also relaxed: Nb2–Ru2 (2.75 Å), 0.09 eV higher; Nb2–Ru2 (2.87 Å), 0.18 eV higher; Nb1–Ru1 (2.71 Å), 0.87 eV higher; Nb1–Ru2 (2.76 Å), 0.99 eV higher; B1–Nb2 (4.13 Å), 3.49 eV higher. Part of that comparison is only on the relaxation's coarser k-points. B2–Nb1 (2.48 Å), B1–Nb2 (2.68 Å), B2–Nb2 (2.37 Å) and B2–Nb2 (2.38 Å) don't count, since on relaxing one of the two atoms goes back to its own site. Further pairs were relaxed only with that potential, which puts B2–Ru1 (2.43 Å), B1–Ru1 (2.23 Å), B1–Ru2 (2.22 Å) and 8 more higher, though it can misrank them.", "The remaining notes are on the crystal's structure and ground state.", "Learned potentials relaxed some other structures of this formula and put them higher, and DFT didn't calculate them, so one may still be lower."]}, "run_times": {"this_property": ["The learned potential PET-OMat, relaxations of a supercell with an antisite pair, 2 runs (108 atoms): 62 s (14 defect positions) and 78 s (7 defect positions) on 16 vCPUs (AMD EPYC).", "r²SCAN relaxation in a fixed cell, 12 runs (108 atoms, 16 k-points): from 72 s (6 steps) to 7.9 min (16 steps) on 16 vCPUs, summing to 39 min.", "r²SCAN single point, 24 runs: from 12 s (18 atoms, 750 k-points) to 15 min (108 atoms, 5×5×5 k-mesh) on 16 vCPUs, summing to 1.7 h.", "r²SCAN single point (18 atoms, 96 k-points): 19 s on 4 vCPUs (Intel Xeon).", "Together these used 38 vCPU-hours.", "Its runs, timed or not, include those on the perfect crystal."]}}